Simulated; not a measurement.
{"formula": "ZnScCrS4", "space_group": "Imma", "property": "surface energy and band edges", "of": {"face": "(0 1 1)", "termination": "half a plane of Cr, with Zn at 0.72 Å beneath it as cut"}, "method": {"name": "r²SCAN on a slab, with HSE06 for the band edges that are marked so", "program": "dft"}, "notes": ["The cut leaves half of one plane on each side, and a face that ends in a whole plane can have very different values.", "The cut breaks 6.6 Cr–S (2.43 to 2.45 Å) and 4.4 Zn–S (2.32 Å) bonds per nm², for the two new faces together.", "The slab is bare and stoichiometric. A learned potential (PET-OMat) chose its cut and starting positions, from which r²SCAN relaxed it, with its middle held.", "The remaining notes are on the crystal's structure and ground state.", "r²SCAN can choose the wrong magnetic order, or give one to a crystal that really has none."], "caution": "Some of these results are doubtful; see the notes after them.", "values": {"surface_energy_J_per_m2": null, "ionisation_energy_eV": null, "electron_affinity_eV": null}, "structure": {"cell": {"a": 7.238, "b": 7.263, "c": 10.244}, "sites": [["Zn", "4e", 0, 0.25, 0.6281], ["Sc", "4c", 0.25, 0.25, 0.25], ["Cr", "4a", 0, 0, 0], ["S", "8h", 0, 0.0058, 0.237], ["S", "8i", 0.2279, 0.25, 0.9999]], "relaxed_in": "r²SCAN", "starting_structure": "a calculated one from the Alexandria database", "slab": {"atoms": 84, "thickness_A": 17.8, "surface_cell": {"a": 7.24, "b": 12.56, "gamma": 90.0}}}, "ground_state": {"method": "r²SCAN", "program": "dft", "energy_above_hull_meV_per_atom": 30, "magnetic_order": "antiferromagnetic"}, "notes_on_the_results": {"notes": ["The slab, or the cell that it's set against, may not have kept the crystal's state of spins and orbitals, since the slab has under a quarter of that cell's gap. So its figures are unreliable, and none is given as a value.", "The remaining notes are on the crystal's structure and ground state.", "Without a U, the gap in r²SCAN of a compound with moments on an open d shell can be several times too narrow."], "on_the_method": {"known_error": "None applies, since it gives no value."}}, "run_times": {"this_property": ["The learned potential PET-OMat, first guess at the structure, which DFT may not use (28 atoms): 11 s on 4 vCPUs (Intel Xeon).", "The learned potential PET-OMat, screening and relaxations of candidate slabs, 4 runs: from 62 s (at most 96 atoms, 1 face) to 4.0 min (at most 200 atoms, 5 faces) on 16 vCPUs (AMD EPYC), summing to 8.8 min.", "r²SCAN relaxation in a fixed cell, 8 runs (spin-polarised, cell with vacuum): from 52 s (56 atoms, 4 k-points, 7 steps) to 7.8 min (84 atoms, 25 k-points, 4 steps) on 16 vCPUs, summing to 23 min.", "r²SCAN single point, 17 runs (spin-polarised): from 9 s (28 atoms, 3×3×3 k-mesh) to 20 min (84 atoms, 64 k-points, cell with vacuum) on 16 vCPUs, summing to 57 min.", "r²SCAN single point (28 atoms, 20 k-points, spin-polarised): 68 s on 4 vCPUs (Intel Xeon).", "r²SCAN single point with band energies (84 atoms, 4 k-points, bands at 14 k-points, spin-polarised, cell with vacuum): 6.9 min on 16 vCPUs (Intel Xeon).", "r²SCAN single point with band energies (28 atoms, 18 k-points, bands at 1 k-point, spin-polarised): 26 s on 4 vCPUs (Intel Xeon).", "HSE06 single point with band energies (28 atoms, 18 k-points, bands at 2 k-points, spin-polarised): 45 s on 16 vCPUs (AMD EPYC).", "HSE06 single point, 3 runs (56 atoms, spin-polarised, cell with vacuum): from 5.8 min (6 k-points) to 8.1 min (9 k-points) on 16 vCPUs, summing to 20 min.", "Together these used 31 vCPU-hours.", "These runs were for 5 cuts of its faces together."]}}